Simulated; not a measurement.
{"formula": "Sc6Ga2C", "space_group": "Fm-3m", "property": "Bader charges", "method": {"name": "r²SCAN, with Bader's analysis of the density", "program": "our DFT code", "known_error": "In our tests on over 100 crystals, our DFT code's and VASP's mean charges of an element differed by 0.01 e in the median, and by about 0.3 e at most, in perchlorates, where our DFT code's match a calculation with all the electrons."}, "notes": ["A Bader charge is not an oxidation state: in a salt it's usually smaller, and in an alloy it also counts how the atoms share the space.", "Our own script averages the atoms' charges, and gives any maximum of the density on a bond between two like atoms of a non-metal or metalloid to those atoms.", "Electrons between the atoms, as in an electride, count as an atom's unless the density has a maximum there."], "caution": "The crystal's structure or ground state is in some doubt; see the notes after the results.", "structure": {"cell": {"a": 8.867}, "sites": [["Sc", "24e", 0.247, 0, 0], ["Ga", "8c", 0.25, 0.25, 0.25], ["C", "4a", 0, 0, 0]], "relaxed_in": "r²SCAN", "starting_structure": "a calculated one from the Alexandria database"}, "values": {"mean_charges_e": {"Sc": 1.32, "Ga": -2.39, "C": -2.42}, "mean_basin_volumes_Å3": {"Sc": 13.3, "Ga": 36.2, "C": 16.6}, "electrons_outside_the_atoms_per_formula_unit": 0.72}, "ground_state": {"method": "r²SCAN", "program": "our DFT code", "energy_above_hull_meV_per_atom": 33, "magnetic_order": "ferromagnetic", "kind_of_order_is_decided_in_this_method": false}, "notes_on_the_results": {"notes": ["The density has maxima away from the nuclei, whose 0.72 electrons per formula unit belong to no atom.", "The basins leave out 3% of the cell, where the density is under 0.001 electrons per bohr³ or belongs to no atom.", "The remaining notes are on the crystal's structure and ground state.", "The magnetic order is undecided, since the lowest states are too close to rank with confidence. DFT often gives a metal weak moments that the real one lacks, so this one's may not be real."]}, "run_times": {"this_property": ["Our DFT code, r²SCAN single point with Bader charges (9 atoms, 8×8×8 k-mesh, spin-polarised): 25 s on 4 vCPUs (AMD EPYC)."]}}